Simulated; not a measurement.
{"formula": "ZrSiO4", "space_group": "I4_1/a", "property": "point defect", "of": {"defect": "P on Si's site"}, "method": {"name": "DD-RSH-CAM supercell at one k-point, with the atoms held where r²SCAN left them after a search in PBEsol, and corrected for its size", "program": "VASP 6.6.1, with our DFT code for the band gap and the permittivities, and pydefect 0.10.1 for the correction", "known_error": "Seventeen donors' levels were 0.19 eV from measured ones on average, but the six deeper than 0.1 eV were 0.4 off and the worst 1.7."}, "notes": ["Charges from +1 to −1 were calculated, in a supercell of 96 atoms whose images lie 9.5 Å apart. There, at one mean-value k-point, away from Γ, VASP relaxed seven defect structures with PBEsol, and then, with r²SCAN, the best at each charge that the defect held. A relaxation stops, often at its first step in the second functional, once it is predicted to gain under 4 meV more in the first or 8 meV in the second, and that gain is counted. One that runs out of steps may have up to 50 meV left. The size correction (after Kumagai and Oba) uses a static permittivity of 13.6 to 15.6 by axis.", "VASP then ran DD-RSH-CAM on four of the defect's structures and on the perfect cell, with the atoms held. Those are the states that were stable in r²SCAN or might become so, and the hybrid hasn't tested any other charge. The valence-band top is the perfect cell's highest level, moved by r²SCAN's step from its k-point to the true top, and the gap of 7.3 eV is DD-RSH-CAM's by our DFT code. DD-RSH-CAM's share of exact exchange falls from 100% at short range to 24% at long range, which is the inverse of the crystal's electronic permittivity, and is half way between at 0.3 Å. Where a band edge is made of d levels whose shell isn't full, DD-RSH-CAM's gap can be far too wide: by 1 to 3 eV in the monoxides from MnO to NiO (Liu et al., 2020, J. Phys.: Condens. Matter 32, 015502). In our tests it is 0.7 eV too wide in TiO₂, whose shell is empty, and in LiCoO₂, whose cobalt has no moment, it is 6.5 eV where HSE06 gives 4.2.", "The remaining notes are on the crystal's structure and ground state.", "The measured crystal that matches it was made under high pressure, and may be only metastable at normal pressure.", "A real form can lie above another if it is made at high pressure or temperature. DFT can also misrank two forms, as r²SCAN puts rutile above anatase, and hcp Co above bcc.", "The gap in r²SCAN is typically 20 to 30% too narrow, by our tests."], "caution": "Some of these results are doubtful; see the notes after them.", "structure": {"origin_choice": 2, "cell": {"a": 4.739, "c": 10.534}, "sites": [["Zr", "4a", 0, 0.25, 0.125], ["Si", "4b", 0, 0.25, 0.625], ["O", "16f", 0.1569, 0.0087, 0.2977]], "relaxed_in": "r²SCAN", "starting_structure": "a measured one from the Crystallography Open Database"}, "values": {"stable_charges": null, "transition_levels": null}, "ground_state": {"method": "r²SCAN", "program": "our DFT code", "energy_above_hull_meV_per_atom": 69, "magnetic_order": "none"}, "notes_on_the_results": {"notes": ["Its levels in DD-RSH-CAM aren't settled, since not every run finished soundly.", "Counting from the valence-band top, the study from r²SCAN's energies, in HSE06's gap of 6.0 eV, has (+1/0) at 4.89 eV. That puts (+1/0) 1.09 eV below HSE06's conduction-band bottom. That study's energy at a charge of 0 isn't plain r²SCAN's, whose self-interaction tends to spread a carrier. The trapped electron's energy is taken from its orbital, as calculated in the same structure without that carrier.", "These further numbers aren't settled. By DD-RSH-CAM's own states, at +1, 0 and −1, (+1/0) lies 1.24 eV below the conduction-band bottom, and (0/−1) lies 0.08 eV below the conduction-band bottom.", "The remaining notes are on the crystal's structure and ground state.", "The crystal lies 69 meV per atom above another structure of this formula, a measured one (COD 9005518) in space group I4_1/amd."]}, "run_times": {"this_property": ["Our DFT code, r²SCAN DFPT permittivity and Born charges with their ground state (12 atoms, 75 k-points, further k-points of its own for the field's response): 6 s on 16 vCPUs (AMD EPYC).", "Our DFT code, RPA@r²SCAN dielectric matrix at one q-point with its ground state (12 atoms, 9 k-points, 1,062 empty bands, 150 eV screening cutoff): 14 s on 16 vCPUs (AMD EPYC).", "Our DFT code, DD-RSH-CAM single point (12 atoms, 4×4×4 k-mesh): 16 s on 16 vCPUs (AMD EPYC).", "Our DFT code, DD-RSH-CAM's screened stand-in single point with band energies (12 atoms, 4×4×4 k-mesh, bands at 2 k-points): 31 s on 16 vCPUs (AMD EPYC).", "Our DFT code, r²SCAN single point (12 atoms, 75 k-points): 5 s on 4 vCPUs (AMD EPYC).", "Our DFT code, HSE06 single point with band energies (12 atoms, 4×4×4 k-mesh, bands at 2 k-points): 21 s on 16 vCPUs (AMD EPYC).", "Our DFT code, r²SCAN single point with band energies (12 atoms, 147 k-points, bands at 4 k-points): 6 s on 4 vCPUs (AMD EPYC).", "Our DFT code, r²SCAN DFPT Γ-point phonons, permittivity and Born charges with their ground state (12 atoms, 75 k-points, further k-points of its own for the field's response): 12 s on 16 vCPUs (AMD EPYC).", "pydefect, finite-size charge corrections, 16 runs: 2 to 5 s each on 4 vCPUs (AMD EPYC), summing to 48 s.", "Its runs, timed or not, include those on the perfect crystal, and the semilocal search for the defect's structures."]}}